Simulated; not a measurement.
{"formula": "Fe3CoSi4", "space_group": "R3", "property": "surface energy and work function", "of": {"face": "(0 1 -1 2)", "terminations": ["Si, with FeSi at 0.59 Å and Fe at 1.28 Å beneath it as cut", "Si, with FeSi at 0.61 Å and Co at 1.28 Å beneath it as cut"]}, "method": {"name": "r²SCAN on a slab", "program": "dft", "known_error": "In our r²SCAN tests on four faces of Fe and Ni, work functions were 0.25 to 1.0 eV too low, and Fe's mean surface energy matched measurement; other magnets' are untested."}, "notes": ["The slab was started in the crystal's magnetic order, and no other was tried at the face.", "The surface stress is rough: in our test on one face of a metal, it went from 0.8 to 1.9 N/m with the mesh and the thickness.", "The moments are sizes, for each element's outermost atoms, however deep those lie. Each is within a sphere whose radius is about 0.4 of its atom's shortest bond, so a change in that bond at the face changes the value by that alone.", "The cut breaks 25.3 Fe–Si (2.27 to 2.47 Å), 10.9 Co–Si (2.26 to 2.45 Å), 7.2 Fe–Co (2.71 to 2.72 Å) and 7.2 Fe–Fe (2.72 Å) bonds per nm², for the two new faces together.", "The slab's two sides differ, so its energy and stress are their means, and any pair of numbers is in the order of the terminations.", "The slab is bare and stoichiometric. A learned potential (PET-OMat) chose its cut and starting positions, from which r²SCAN relaxed it, with its middle held. A reconstruction may have been missed, and no other thickness was tried.", "The remaining notes are on the crystal's structure and ground state.", "r²SCAN can give a metal moments that are too large, or that the real one lacks, and can choose the wrong order."], "structure": {"cell": {"a": 6.25, "c": 7.657}, "sites": [["Fe", "9b", 0.0186, 0.7603, 0], ["Co", "3a", 0, 0, 0.5208], ["Si", "3a", 0, 0, 0.2261], ["Si", "9b", 0.1032, 0.3931, 0.4307]], "relaxed_in": "r²SCAN", "starting_structure": "a calculated one from the Open Quantum Materials Database", "slab": {"atoms": 32, "thickness_A": 12.5, "surface_cell": {"a": 4.42, "b": 6.25, "gamma": 90.0}}}, "values": {"mean_surface_energy_J_per_m2": 2.16, "work_function_eV": [4.97, 5.02], "mean_tensile_surface_stress_averaged_over_directions_N_per_m": 1.6, "outer_atoms_move_out_from_slab_middle_A": [{"Si": 0.0}, {"Si": 0.08}], "moment_within_spheres_of_topmost_atoms_μB": [{"Fe": 2.2, "Co": 0.13}, {"Fe": 2.36, "Co": 0.37}], "their_moment_within_spheres_in_the_crystal_μB": [{"Fe": 1.14, "Co": 0.32}, {"Fe": 1.14, "Co": 0.32}]}, "ground_state": {"method": "r²SCAN", "program": "dft", "energy_above_hull_meV_per_atom": 0, "magnetic_order": "ferromagnetic"}, "notes_on_the_results": {"notes": ["Another cut of this face gives 2.23 J/m², as the mean of its two sides."]}, "run_times": {"this_property": ["The learned potential PET-OMat, first guess at the structure, which DFT may not use (8 atoms): 11 s on 4 vCPUs (AMD EPYC).", "The learned potential PET-OMat, screening and relaxations of candidate slabs, 3 runs (at most 96 atoms): from 65 s (1 face) to 4.0 min (12 faces) on 16 vCPUs (AMD EPYC), summing to 6.4 min.", "r²SCAN relaxation in a fixed cell, 5 runs (spin-polarised, cell with vacuum): from 1.9 min (24 atoms, 81 k-points, 6 steps) to 7.1 min (32 atoms, 54 k-points, 14 steps) on 16 vCPUs (AMD EPYC), summing to 20 min.", "r²SCAN single point, 9 runs (spin-polarised): from 69 s (8 atoms, 2,457 k-points) to 6.5 min (64 atoms, 65 k-points, cell with vacuum) on 16 vCPUs (AMD EPYC), summing to 25 min.", "Together these used 14 vCPU-hours.", "These runs were for 5 cuts of its faces together."]}}